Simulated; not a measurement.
{"formula": "Cu2HgSiSe2S2", "space_group": "Fmm2", "property": "point defect", "of": {"defect": "Se vacancy"}, "method": {"name": "r²SCAN supercell at one k-point, searched from several starting structures in PBEsol, corrected for its size, and set against HSE06's band edges", "program": "VASP 6.6.1, with our DFT code for the band edges and the permittivity, and pydefect 0.10.1 for the correction", "known_error": "Seven anion vacancies' levels were 0.6 eV from measured ones on average; formation energies were 0.5 eV off for Schottky and Frenkel pairs, nearly all in halides, and a like calculation of neutral oxygen vacancies was 0.8 eV off."}, "notes": ["Charges from +2 to −2 were calculated, in a supercell of 48 atoms whose images lie 10.3 Å apart. There, at one mean-value k-point, away from Γ, VASP relaxed 15 defect structures with PBEsol, and then, with r²SCAN, the best at each charge that the defect held. A relaxation stops, often at its first step in the second functional, once it is predicted to gain under 4 meV more in the first or 8 meV in the second, and that gain is counted. One that runs out of steps may have up to 50 meV left. The size correction (after Kumagai and Oba) uses a static permittivity of 10.9 to 17.2 by axis, from our DFT code's perturbation theory with r²SCAN. That functional gives this crystal a direct gap of only 0.53 eV, so the permittivity is a rough one, from a coarse k-mesh that avoids the points of high symmetry.", "The remaining notes are on the crystal's structure and ground state.", "r²SCAN puts Cu's and Ag's filled d levels too high, so such a compound's gap is typically 0.6 to 1.1 eV too narrow, and can close."], "caution": "Some of these results are doubtful; see the notes after them.", "values": {"host_band_gap_eV": 1.32, "stable_charges": [2, 0], "transition_levels": [{"charges": "+2/0", "above_valence_band_eV": 0.06, "below_conduction_band_eV": 1.26}], "formation_energy_with_fermi_level_at_valence_band_top_eV": {"+2": 1.0, "+1": 2.01, "0": 1.12, "-1": 2.47, "-2": 4.25}, "formation_energy_with_fermi_level_in_mid_gap_eV": 1.12, "growth_for_these_energies": {"favours_the_defect": "most", "chemical_potentials_from_elements_at_0_K_eV": {"Se": -0.52}, "in_equilibrium_with": ["the phases into which the crystal would decompose, in its place", "elemental Hg", "solid HgSe from the Materials Project"]}}, "structure": {"cell": {"a": 7.92, "b": 7.962, "c": 10.574}, "sites": [["Cu", "8b", 0.25, 0.25, 0], ["Hg", "4a", 0, 0, 0.2376], ["Si", "4a", 0, 0, 0.7272], ["Se", "8c", 0, 0.2195, 0.8681], ["S", "8d", 0.2167, 0, 0.6043]], "relaxed_in": "r²SCAN", "starting_structure": "a calculated one from the Open Quantum Materials Database"}, "ground_state": {"method": "r²SCAN", "program": "our DFT code", "energy_above_hull_meV_per_atom": 23, "magnetic_order": "none"}, "notes_on_the_results": {"notes": ["Aligned by the mean electrostatic potential, HSE06's valence-band top lies 0.66 eV below r²SCAN's, and its conduction-band bottom 0.12 eV above r²SCAN's, whose gap is 0.54 eV with the supercell's settings. These values leave out spin–orbit coupling, which hardly changes the ground state's gap. Unless it is said below, a deep level stays put while those edges move, so its depth changes by that edge's shift.", "The level (+2/0) takes more than one electron at once (negative U), and there the charge +1 lies 0.95 eV higher. No negative state was found to be stable in the gap (though the crossing (0/−1) lies only 0.04 eV inside the conduction band).", "At a charge of +2, its nearest Si (at first 2.30 Å away) moves about 0.85 Å outwards, its 2 nearest Cu (at first 2.43 Å away) move about 0.55 Å outwards, and its nearest Hg (at first 2.63 Å away) moves about 0.5 Å outwards. At a charge of 0, one Hg atom nearby moves 2.4 Å, into the empty site, and then has 1 Si at 2.62 Å and 2 Cu at 2.77 Å.", "At a charge of −2 it or the atoms near it can rearrange, but the best such structure that was found misses being stable by 0.50 eV where it comes nearest: one Hg atom nearby moves 2.8 Å, into the empty site, and then has 2 Cu at 2.58 to 2.62 Å and 1 Si at 2.63 Å.", "These energies put the crystal 23 meV per atom above its competing phases of other formulas, which is within the functional's error, so it is taken as level with them, which narrows the chemical potentials' range or fixes them.", "That near the valence-band top, and at so high a charge, (+2/0) may not lie in the gap at all, given the error of the correction for the cell's size. Not every starting structure settled in the search for a distortion that traps an electron at a charge of +2, so a lower state at a charge of +1 may have been missed.", "The level (+2/0) lies inside r²SCAN's own valence band, and would leave the gap if it moved with that edge to HSE06's. At a charge of 0 it has in effect become Hg on Se's site beside a vacancy of Hg. No barrier to that change was calculated, so a plain vacancy may persist, with other levels. Only the nearest neighbours are listed, so longer bonds may be left out."]}, "run_times": {"this_property": ["Our DFT code, r²SCAN single point (8 atoms, 4×4×4 k-mesh): 5 s on 4 vCPUs (AMD EPYC).", "Our DFT code, HSE06 single point with band energies (8 atoms, 5×5×5 k-mesh, bands at 2 k-points): 83 s on 16 vCPUs (AMD EPYC).", "Our DFT code, r²SCAN single point with band energies (8 atoms, 5×5×5 k-mesh, bands at 4 k-points): 11 s on 4 vCPUs (AMD EPYC).", "Our DFT code, r²SCAN DFPT permittivity and Born charges with their ground state (8 atoms, 4×4×4 k-mesh): 7.1 min on 4 vCPUs (AMD EPYC).", "Our DFT code, r²SCAN DFPT Γ-point phonons with their ground state (8 atoms, 4×4×4 k-mesh): 27 s on 16 vCPUs (AMD EPYC).", "pydefect, finite-size charge corrections, 16 runs: 2 to 3 s each on 4 vCPUs (AMD EPYC), summing to 42 s.", "Its runs, timed or not, include those on the perfect crystal, and any on an element, but not those behind its hull of competing phases."]}}